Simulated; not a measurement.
{"formula": "YbNiB4", "space_group": "Pbam", "property": "relaxed structure and formation energy", "method": {"name": "r²SCAN", "program": "our DFT code", "known_error": "On alloys and other crystals with few anions or none in our tests, it missed measured formation enthalpies by 0.05 eV per atom and volumes by 1.5% on average. Its competing phases and elements may have used any of our builds. Put on one zero, their energies agreed within 0.13 meV per atom in nine of ten, but about one magnetic run in fifty ended in another state."}, "notes": ["A learned potential took the relaxation's first steps, and DFT finished it. No distortion of lower symmetry was looked for, except any that an order of spins or orbitals brings, so the crystal may be unstable against one.", "The values with spin–orbit coupling rest on a further run, with no atom moved and the spins started along c. All the others leave it out. In our tests on six compounds, our DFT code and VASP differed by 0.01 eV per atom on average in the coupling's effect on the formation energy.", "The hull is built from a list of measured and predicted phases of these elements, in the same method. Most of those were relaxed by a learned potential and then loosely by DFT, which in a few left the potential's cell as it was.", "In our tests the cohesive energies of 22 transition metals missed by 0.4 eV per atom on average, and a compound carries its elements' errors in proportion.", "The states at the Fermi level are averaged over about 0.1 eV.", "A label such as B1 counts that element's sites, in the structure's order.", "The formation energy is relative to fcc Yb, ferromagnetic fcc Ni and α-rhombohedral B.", "A real form can lie above another if it is made at high pressure or temperature. DFT can also misrank two forms, as r²SCAN puts rutile above anatase, and hcp Co above bcc.", "r²SCAN binds trivalent Yb too weakly, by about 0.6 eV for each Yb atom beyond its usual error, and divalent YbCl₂ by 0.4, in our tests against measurement. It also puts Yb's filled 4f levels too high, which narrows the gap of a compound of divalent Yb or closes it."], "caution": "Some of these results are doubtful; see the notes after them.", "values": {"formation_energy_eV_per_atom": -0.524, "energy_above_hull_meV_per_atom": 30, "cohesive_energy_eV_per_atom": 5.76, "band_gap_eV": 0.0, "states_at_fermi_level_per_eV_per_atom": 0.34, "unenhanced_sommerfeld_coefficient_mJ_per_K2_per_mol_of_atoms": 0.79, "density_g_per_cm3": 8.18, "volume_Å3_per_atom": 9.3, "magnetic_order": "antiferromagnetic", "kind_of_order_is_decided_in_this_method": true, "net_moment_μB_per_formula_unit": 0.0, "formation_energy_with_spin_orbit_eV_per_atom": -0.541, "band_gap_with_spin_orbit_eV": 0.0, "states_at_fermi_level_with_spin_orbit_per_eV_per_atom": 0.54, "dimensions_of_bonding": 3, "is_polar": false, "nearest_neighbours_Å": {"B–B": 1.71, "Ni–B": 2.19, "Yb–B": 2.54}, "neighbours": {"Yb": "14 B at 2.54 to 2.69 Å, 4 Ni (1 at 2.98, 1 at 2.99 and 2 at 3.05 Å) and 2 Yb at 3.34 Å", "Ni": "10 B at 2.19 to 2.27 Å, 1 Ni at 2.54 Å and 4 Yb (1 at 2.98, 1 at 2.99 and 2 at 3.05 Å)", "B1": "3 B (1 at 1.73, 1 at 1.80 and 1 at 1.81 Å), 2 Ni at 2.24 Å and 4 Yb (2 at 2.61 and 2 at 2.69 Å)", "B2": "3 B (1 at 1.71, 1 at 1.72 and 1 at 1.73 Å), 4 Ni (2 at 2.26 and 2 at 2.27 Å) and 2 Yb at 2.54 Å", "B3": "3 B (1 at 1.72, 1 at 1.78 and 1 at 1.79 Å), 2 Ni at 2.23 Å and 4 Yb (2 at 2.65 and 2 at 2.67 Å)", "B4": "3 B (1 at 1.79, 1 at 1.80 and 1 at 1.81 Å), 2 Ni at 2.19 Å and 4 Yb (2 at 2.65 and 2 at 2.68 Å)"}, "lowest_mixture_of_other_formulas": [{"formula": "YbB4", "space_group": "P4/mbm", "share_of_atoms": 0.714, "formation_energy_eV_per_atom": -0.585, "structure_is_from": "the Materials Project"}, {"formula": "YbNi12B6", "space_group": "R-3m", "share_of_atoms": 0.226, "formation_energy_eV_per_atom": -0.377, "structure_is_by_analogy": true}, {"formula": "YbNi2B2", "space_group": "C2/c", "share_of_atoms": 0.059, "formation_energy_eV_per_atom": -0.527, "structure_is_by_analogy": true}], "energy_above_that_mixture_meV_per_atom": 10}, "measured": ["Measured at 295 K: a = 5.864 Å, b = 11.368 Å and c = 3.385 Å (Zeitschrift für Kristallographie - New Crystal Structures 220, 125, 2005; COD 8102895). The relaxed volume is 1.1% smaller. In the measured cell, the relaxed fractional coordinates put every atom within 0.02 Å of its measured place.", "Measured: volume 9.40 Å³/atom (295 K, diffraction)."], "structure": {"cell": {"a": 5.875, "b": 11.383, "c": 3.338}, "sites": [["Yb", "4g", 0.1279, 0.1502, 0], ["Ni", "4g", 0.1337, 0.4123, 0], ["B", "4h", 0.0225, 0.6914, 0.5], ["B", "4h", 0.113, 0.5472, 0.5], ["B", "4h", 0.1377, 0.9675, 0.5], ["B", "4h", 0.2161, 0.8155, 0.5]], "relaxed_in": "r²SCAN", "before_relaxation": {"source": "a measured one from the Crystallography Open Database", "space_group": "Pbam", "cell": {"a": 5.864, "b": 11.368, "c": 3.385}, "sites": [["Yb", "4g", 0.1274, 0.1502, 0], ["Ni", "4g", 0.134, 0.4116, 0], ["B", "4h", 0.0214, 0.6929, 0.5], ["B", "4h", 0.1145, 0.5475, 0.5], ["B", "4h", 0.1392, 0.9668, 0.5], ["B", "4h", 0.2154, 0.8159, 0.5]]}}, "notes_on_the_results": {"notes": ["The crystal lies 30 meV per atom above another structure of this formula, one built by analogy with a form of ErNiB₄, in space group I4/mmm. That structure has a formation energy of −0.554 eV per atom and 9.9 Å³ per atom, and is listed with 24 atoms in its primitive cell. On its own mesh of k-points, that structure's gap is zero in r²SCAN.", "The relaxed crystal is itself among the listed phases, one from the Materials Project, and the Materials Project or the COD lists a sample in its space group.", "Only some starts reach its moments, and DFT often gives such a metal moments that the real one lacks, so this one's may not be real.", "Spin–orbit coupling's change in the states at the Fermi level is so large that it may come from a sharp peak in the density of states, and is then unreliable.", "Spin–orbit coupling takes its largest spin moment from 0.38 to 0.17 μB."]}, "run_times": {"relaxation_and_ground_state": ["Our DFT code, r²SCAN single point, 5 runs (24 atoms): from 11 s (162 k-points, light settings) to 27 s (48 k-points, spin-polarised) on 4 vCPUs (AMD EPYC), summing to 96 s.", "Our DFT code, r²SCAN single point, 19 runs: from 6 s (24 atoms, 198 k-points, light settings) to 46 s (48 atoms, 216 k-points, spin-polarised) on 16 vCPUs (AMD EPYC), summing to 7.2 min.", "Our DFT code, r²SCAN relaxation, 4 runs (5 steps): from 18 s (24 atoms, 180 k-points) to 34 s (48 atoms, 100 k-points, spin-polarised) on 16 vCPUs (AMD EPYC), summing to 1.7 min.", "Our DFT code, r²SCAN single point with band energies (48 atoms, 216 k-points, bands at 110 k-points, spin-polarised): 1.9 min on 16 vCPUs (AMD EPYC).", "Our DFT code, r²SCAN single point with density of states (48 atoms, 75 k-points, 600-point k-mesh for the density of states, spin-polarised): 97 s on 16 vCPUs (AMD EPYC).", "Our DFT code, r²SCAN+SOC single point with density of states (48 atoms, 75 k-points, 600-point k-mesh for the density of states): 5.8 min on 16 vCPUs (AMD EPYC).", "Together these used 5.0 vCPU-hours."]}}